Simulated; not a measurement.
{"formula": "TlP5", "space_group": "Pmc2_1", "property": "effective masses", "method": {"name": "r²SCAN without spin–orbit coupling or phonons, as the bare bands' conductivity masses, averaged over each edge's carriers at 300 K", "program": "The DFT code and BoltzTraP2 26.3.1", "known_error": "In our tests against HSE06 with spin–orbit coupling, r²SCAN's mean masses were 8% off for the electrons of 12 semiconductors and 13% off for the holes of nine, which were mostly too light."}, "notes": ["A carrier's mass is the harmonic mean over directions.", "The distance to the next band is the least at one k-point, among the states within 0.1 eV of the edge.", "Spin–orbit coupling on its heavy atoms can change the masses markedly.", "Coordinates of k are in the reciprocal axes of the conventional cell.", "The remaining notes are on the crystal's structure and ground state.", "The gap in r²SCAN is typically 20 to 30% too narrow, by our tests."], "caution": "Some of these results are doubtful; see the notes after them.", "structure": {"cell": {"a": 6.507, "b": 7.106, "c": 12.334}, "sites": [["Tl", "2a", 0, 0.0247, 0], ["Tl", "2b", 0.5, 0.2223, 0.3412], ["P", "2a", 0, 0.3483, 0.8313], ["P", "2a", 0, 0.3521, 0.2992], ["P", "2a", 0, 0.3877, 0.1266], ["P", "2b", 0.5, 0.1805, 0.9817], ["P", "2b", 0.5, 0.352, 0.834], ["P", "2b", 0.5, 0.3851, 0.1125], ["P", "4c", 0.2499, 0.2248, 0.7329], ["P", "4c", 0.2466, 0.4107, 0.5833]], "relaxed_in": "r²SCAN", "starting_structure": "a measured one from the Crystallography Open Database"}, "values": {"electron_mass_mₑ": 0.91, "electron_masses_by_direction_mₑ": {"along c": 0.61, "along b": 1.2, "along a": 1.3}, "electron_density_of_states_mass_mₑ": 1.4, "effective_density_of_conduction_states_at_300_K_per_cm3": 4.2e+19, "conduction_bottom_at": "zone-boundary point k = (0, 0.5, 0)", "distance_to_the_next_conduction_band_eV": 0.25, "hole_mass_mₑ": 1.5, "hole_masses_by_direction_mₑ": {"along a": 1.0, "along b": 1.3, "along c": 3.0}, "hole_density_of_states_mass_mₑ": 2.7, "effective_density_of_valence_states_at_300_K_per_cm3": 1.1e+20, "valence_top_at": "near k = (0.43, 0.1, 0)", "distance_to_the_next_valence_band_eV": 0.0}, "ground_state": {"method": "r²SCAN", "program": "dft", "energy_above_hull_meV_per_atom": 0, "magnetic_order": "none"}, "notes_on_the_results": {"notes": ["HSE06 puts the valence top at zone-boundary point k = (0.5, 0, 0), so the holes' masses may differ from these.", "The remaining notes are on the crystal's structure and ground state.", "Its volume ends 5% larger than in the measured structure from which it began, which is beyond the usual error."]}, "run_times": {"this_property": ["r²SCAN single point with band energies, 6 runs (24 atoms, 18 k-points): from 18 s (bands at 27 k-points) to 85 s (bands at 320 k-points) on 16 vCPUs (AMD EPYC), summing to 5.1 min.", "r²SCAN single point with band energies (24 atoms, 18 k-points, bands at 1 k-point): 20 s on 4 vCPUs (AMD EPYC).", "BoltzTraP2, band interpolation and Boltzmann transport (24 atoms, 9 bands, 498 irreducible k-points): 12 s on 4 vCPUs (AMD EPYC).", "Together these used 84 vCPU-minutes."]}}